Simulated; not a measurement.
{"formula": "CePdCd", "space_group": "P-62m", "property": "Bader charges", "method": {"name": "r²SCAN, with Bader's analysis of the density", "program": "our DFT code", "known_error": "In our tests on over 100 crystals, our DFT code's and VASP's mean charges of an element differed by 0.01 e in the median, and by about 0.3 e at most, in perchlorates, where our DFT code's match a calculation with all the electrons."}, "notes": ["Sites are numbered by element in the order of the structure's list, and are given only where an element's atoms differ by 0.05 e or more.", "A Bader charge is not an oxidation state: in a salt it's usually smaller, and in an alloy it also counts how the atoms share the space.", "Our own script averages the atoms' charges, and gives any maximum of the density on a bond between two like atoms of a non-metal or metalloid to those atoms.", "Electrons between the atoms, as in an electride, count as an atom's unless the density has a maximum there.", "The remaining notes are on the crystal's structure and ground state.", "r²SCAN leaves the 4f electron of trivalent Ce at the Fermi level, which can make an insulator a metal. A partly filled 4f shell has several states in r²SCAN, and a calculation can end in one that is up to 0.1 eV per atom above the lowest.", "r²SCAN can give a metal moments that are too large, or that the real one lacks, and can choose the wrong order."], "caution": "The crystal's structure or ground state is in some doubt; see the notes after the results.", "structure": {"cell": {"a": 7.72, "c": 4.055}, "sites": [["Ce", "3f", 0.4099, 0, 0], ["Pd", "1a", 0, 0, 0], ["Pd", "2d", "1/3", "2/3", 0.5], ["Cd", "3g", 0.7522, 0, 0.5]], "relaxed_in": "r²SCAN", "starting_structure": "a calculated one from the Materials Project"}, "values": {"mean_charges_e": {"Ce": 1.41, "Pd": -1.18, "Cd": -0.24}, "charges_of_unlike_sites_e": {"Pd1": -0.94, "Pd2": -1.29}, "mean_basin_volumes_Å3": {"Ce": 22.2, "Pd": 24.7, "Cd": 22.8}}, "ground_state": {"method": "r²SCAN", "program": "our DFT code", "energy_above_hull_meV_per_atom": 0, "magnetic_order": "ferromagnetic", "kind_of_order_is_decided_in_this_method": false}, "notes_on_the_results": {"notes": ["The remaining notes are on the crystal's structure and ground state.", "The magnetic order is undecided, since the lowest states are too close to rank with confidence."]}, "run_times": {"this_property": ["Our DFT code, r²SCAN single point with Bader charges, with its SCF unconverged (18 atoms, 224 k-points, spin-polarised): 16 min on 16 vCPUs (AMD EPYC).", "Our DFT code, r²SCAN single point with Bader charges (18 atoms, 224 k-points, spin-polarised): 68 min on 32 vCPUs (Intel Xeon).", "Together these used 41 vCPU-hours."]}}